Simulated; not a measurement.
{"formula": "Ti4CrZn3", "space_group": "P4/mmm", "property": "Bader charges", "method": {"name": "r²SCAN, with Bader's analysis of the density", "program": "our DFT code", "known_error": "In our tests on over 100 crystals, our DFT code's and VASP's mean charges of an element differed by 0.01 e in the median, and by about 0.3 e at most, in perchlorates, where our DFT code's match a calculation with all the electrons."}, "notes": ["A Bader charge is not an oxidation state: in a salt it's usually smaller, and in an alloy it also counts how the atoms share the space.", "Our own script averages the atoms' charges, and gives any maximum of the density on a bond between two like atoms of a non-metal or metalloid to those atoms.", "Electrons between the atoms, as in an electride, count as an atom's unless the density has a maximum there.", "The remaining notes are on the crystal's structure and ground state.", "r²SCAN puts the magnetic metals Cr, Fe and Co too low in energy beside many of their compounds, so one that has been made can seem unstable, most of all where that element is among its competing phases.", "r²SCAN can give a metal moments that are too large, or that the real one lacks, and can choose the wrong order."], "structure": {"cell": {"a": 3.072, "c": 12.866}, "sites": [["Ti", "2g", 0, 0, 0.1135], ["Ti", "2g", 0, 0, 0.3709], ["Cr", "1c", 0.5, 0.5, 0], ["Zn", "1d", 0.5, 0.5, 0.5], ["Zn", "2h", 0.5, 0.5, 0.2411]], "relaxed_in": "r²SCAN", "starting_structure": "a calculated one from the Alexandria database"}, "values": {"mean_charges_e": {"Ti": 1.08, "Cr": -1.05, "Zn": -1.09}, "mean_basin_volumes_Å3": {"Ti": 11.8, "Cr": 17.4, "Zn": 18.9}}, "ground_state": {"method": "r²SCAN", "program": "our DFT code", "energy_above_hull_meV_per_atom": 28, "magnetic_order": "antiferromagnetic"}, "run_times": {"this_property": ["Our DFT code, r²SCAN single point with Bader charges (16 atoms, 392 k-points, spin-polarised): 37 s on 16 vCPUs (AMD EPYC)."]}}